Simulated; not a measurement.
{"formula": "Ca2HfTaAs4", "space_group": "P2/m", "property": "optical response and colour of a metal", "method": {"name": "r²SCAN", "program": "dft", "known_error": "In our tests on 21 metals, its reflectance near 633 nm missed the measured one by 4 percentage points in the median, but by 19 to 28 in copper, TiN and AuAl₂, and in an earlier test by 38 in VN."}, "notes": ["The spectrum is that of independent particles, without local fields or spin–orbit coupling. The free electrons' damping isn't calculated, but taken as 0.1 eV. The transitions between bands are smeared by 0.1 eV, and their lifetimes, which would smooth peaks and dips, are left out.", "A reflectance is a flat surface's at normal incidence, and the colour is that of its mirror reflection in daylight. They and ε are means over polarisations. The film is free-standing and has that mean ε, and the sunlight is AM1.5G. The sphere is far smaller than the wavelength, and a value for a range is a mean over photon energy. The dip is the lowest clear local minimum from 390 to 750 nm, and its place is only rough.", "The lowest plasmon is taken as the first energy at which ε₁ rises through zero with an ε₂ under 2, or under 5 if that zero is sharp. The strongest peak of energy loss can lie far higher. Over 8 eV ε₁ often grazes zero, so the plasmon can be many eV wide, and another zero could have counted. Its energy hasn't been tested against measurement."], "values": {"unscreened_plasma_energy_of_free_electrons_eV": 3.49, "least_unscreened_plasma_energy_over_polarisations_eV": 2.3, "polarisation_of_plasmon_and_onset": "in the direction in which the crystal conducts best", "lowest_plasmon_eV": 17.39, "interband_onset_eV": null, "reflectance_percent": {"450 nm": 31, "550 nm": 36, "633 nm": 40, "650 nm": 41}, "permittivity_at_633_nm": {"ε1": 3.9, "ε2": 9.2}, "dip_in_reflectance": {"wavelength_nm": 460, "reflectance_percent": 31}, "interband_ε2": {"0.5 eV": 10, "0.75 eV": 11, "1 eV": 13, "1.25 eV": 13, "1.5 eV": 12, "2 eV": 8.8, "3 eV": 8.0, "5 eV": 11}, "colour_CIELAB": {"L*": 67, "a*": 1, "b*": 7, "C*": 7}, "sunlight_absorbed_by_an_opaque_piece_percent": 59, "daylight_through_a_10_nm_film_percent": 44, "width_of_hyperbolic_range_eV": 0.0, "absorption_of_a_small_sphere_in_water_um2_per_um3": {"400 to 700 nm": 15, "700 to 1350 nm": 6.9}, "mean_interband_ε2_from_800_to_2500_nm": 12}, "structure": {"cell": {"a": 6.695, "b": 3.857, "c": 7.127, "beta": 108.11}, "sites": [["Ca", "1a", 0, 0, 0], ["Ca", "1e", 0.5, 0.5, 0], ["Hf", "1f", 0, 0.5, 0.5], ["Ta", "1g", 0.5, 0, 0.5], ["As", "2m", 0.2466, 0, 0.7233], ["As", "2n", 0.2652, 0.5, 0.2792]], "relaxed_in": "r²SCAN", "starting_structure": "a calculated one from the Alexandria database"}, "ground_state": {"method": "r²SCAN", "program": "dft", "energy_above_hull_meV_per_atom": 43, "magnetic_order": "none"}, "notes_on_the_results": {"notes": ["The free electrons' plasma energy is 3.49 eV (4.1 along b, 3.8 at 5° from a and 2.3 nearly perpendicular to the ab plane). The plasmon is given for light polarised in the direction in which the crystal conducts best. That polarisation's ε₁ first rises through zero at 1.06 eV, but with an ε₂ of 15 that is too damped to count as a plasmon. The lowest zero that is sharp, or has little loss, is the plasmon at 17.39 eV.", "Up to 8 eV, the mean ε₂ of the transitions between bands has local peaks of 13 at 1.2 eV, 11 at 3.9 eV and 11 at 5.0 eV. For light polarised in the direction in which the crystal conducts best, the ε₂ of the transitions between bands is already over 1 at 0.3 eV, the lowest energy that is looked at, so no onset is given. A clear window, in which it stays under 1 just above the plasmon, is looked for only where the plasmon lies under 5 eV.", "At 633 nm, by axis, ε is −1.0 + 10i along a, 1.4 + 10i along b and 11 + 6.9i perpendicular to the ab plane. Depending on the polarisation, the reflectance runs from 34 to 45%, a contrast of 11 points.", "The absorption of a small sphere of it in water has no strong, clear peak between 0.5 and 5 eV, but rises to 38 μm² per μm³ by 5 eV. The sphere's plasmon needs ε₁ near −3.5 and a small ε₂.", "From 0.55 eV to 1.06 eV, ε₁ is negative for one polarisation and positive for another, and that is the widest of several such stretches. But to count as hyperbolic it has to be larger in size than ε₂ in both, and no such range is 0.05 eV wide. Within that stretch it comes nearest at 0.68 eV, where ε is −17 + 16i along b and 6.7 + 6.7i nearly perpendicular to the ab plane."]}, "run_times": {"this_property": ["r²SCAN single point with independent-particle optics (8 atoms, 336 k-points, 168-point k-mesh for the optics, 131 bands, k·p interpolation between the k-points): 1.9 min on 4 vCPUs (AMD EPYC)."]}}